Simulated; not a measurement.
{"step": "CH3C(C)CH3* + O* → CH3C(C)CH2* + OH*", "face": "W(110)", "about": "Part of a network of reactions for the thermal atomic layer deposition of W on itself. The slab was cut from the crystal at rev-vdW-DF2's lattice (a = 3.172 Å), and is 6.7 Å thick, with its lowest 50% of atoms held. In rev-vdW-DF2's tests of this slab with Cl, CO and an adatom, a finer k-mesh than the energies' moved an energy of adsorption by up to 0.04 eV (2.1%), a wider cell (where the site was the same) by 0.010 eV (0.5%), and more held layers by 0.02 eV (0.8%), where the percentages are of those energies' mean size.", "method": "Plane-wave PAW DFT in our DFT code. rev-vdW-DF2 made the structures and vibrations, from starts that learned potentials proposed, and r²SCAN+rVV10, optB88-vdW and RPBE are single points on those structures. optB88-vdW is close kin to rev-vdW-DF2, so their agreement shows little, and RPBE has no dispersion, so it binds large fragments too weakly. A star marks what is adsorbed. Each fragment is alone in its cell on a clean face, where a film that grows is crowded and rough. Energies are electronic, with no zero-point energy unless they say so. The slab is W64, with its lowest 32 atoms held, in a cell of 1.14 nm² by 25 Å, with a dipole correction. Its k-mesh is 3×3 for structures and 3×3 for energies, which are extrapolated from a Gaussian smearing of 0.2 eV. Each energy had a search for lower electronic states. rev-vdW-DF2's also tested for a magnet, and the other methods have spin only where it found one. Wavenumbers are with the slab held still, so by the reduced mass the stretch of a bond to one of its atoms is too low, by up to about half where that atom is much the lighter. Reactants and products are each at their lowest found, and apart, from runs that aren't among those timed here. Atoms count as bonded within 1.22 times the sum of their covalent radii plus 0.1 Å, and hollows of different stacking aren't told apart.", "search": "The learned potential PET-MAD began 18 scans and 40 guesses with the bonds half made, and refined the lowest, which it also tried at 24 other places. Another learned potential climbed from 32 copies of the lowest tops. DFT tried 4 of the lowest paths, and a lower one may exist. Moves between sites and conformers are taken to be faster than the step. One calculator jumped between all these structures, which is the likely cause of any warning on its trajectory's energy.", "known_errors": ["Against 15 barriers of small molecules on Ru, Rh, Ir and NiAl, derived from measurements (three are those of functionals that match molecular beams, one of them RPBE), the mean absolute error was 0.41 eV (46% of the mean size) in rev-vdW-DF2, 0.50 (55%) in r²SCAN+rVV10, 0.35 (39%) in optB88-vdW and 0.16 (18%) in RPBE. On average rev-vdW-DF2 put the 7 from the gas 0.56 eV (77%) too low, the 5 splittings on the surface 0.29 eV (31%) too low and the 3 recombinations 0.28 eV (22%) too high. In rev-vdW-DF2, 29 differences between them of over 0.2 eV (0.87 on average) were 58% off, and 86% had the right sign. So rev-vdW-DF2 missed our pass mark (0.2 eV and 25%, with differences under 50% off and 85% right in sign). RPBE met it. Trends between faces are barely tested. No measured case had a halogen, a precursor or a large ligand, or was on Mo or a silicide.", "A random 162 steps were searched again on PET-MAD alone, about three times as hard and from another seed. In rev-vdW-DF2 its top was over 0.1 eV lower (about 14% of a typical barrier) in 24, and that much higher in 11. Only 10 of the lower ones were converged saddles that lead to the products, and those were at most 0.5 eV lower.", "As a test of the program alone, VASP made r²SCAN+rVV10 single points on the same structures for 1099 steps of smaller fragments without spin. Its barriers differed from our DFT code's by a mean 0.004 eV (0.6% of their mean size), and by at most 0.03."], "outcome": "The top is a saddle that was converged on DFT's forces, with a negative curvature along its mode. DFT relaxations from its two sides gave the structures before and after it. Those could stop at 0.05 eV/Å, so either may be a shelf and no true minimum.", "top_above_the_reactants_eV": {"rev-vdW-DF2": 1.29, "r²SCAN+rVV10": 1.31, "optB88-vdW": 1.32, "RPBE": 1.29, "range": "0.03 eV, 2% of their mean size (0.03 eV without RPBE)"}, "reaction_energy_eV": {"rev-vdW-DF2": 0.59, "r²SCAN+rVV10": 0.53, "optB88-vdW": 0.7, "RPBE": 0.76, "range": "0.23 eV, 36% of their mean size (0.17 eV without RPBE)", "signs": "agree"}, "rates": {"about": "By transition-state theory, at kT/h over the highest in free energy of the top and the two sides, with no tunnelling, diffusion or count of equivalent paths. Where two fragments meet, a constant is per site, and is to be multiplied by both coverages. The adsorbate's atoms vibrate harmonically on a rigid slab, with imaginary modes and those under 50 cm⁻¹ raised to that, which understates the entropy of what is loosely bound.", "°C": [200, 300, 400], "forward": {"rev-vdW-DF2_zero_point_change_to_the_top_eV": -0.12, "rev-vdW-DF2_prefactor_over_the_top_at_300_°C_per_s": "1.1e+13", "log10_rate_constant_per_s": {"rev-vdW-DF2": [0.5, 2.7, 4.3], "r²SCAN+rVV10": [0.3, 2.5, 4.1], "optB88-vdW": [0.2, 2.5, 4.1], "RPBE": [0.5, 2.7, 4.3], "range": [0.3, 0.2, 0.2], "range_without_RPBE": [0.3, 0.2, 0.2]}}, "backward": {"rev-vdW-DF2_zero_point_change_to_the_top_eV": -0.1, "rev-vdW-DF2_prefactor_over_the_top_at_300_°C_per_s": "4.2e+13", "log10_rate_constant_per_s": {"rev-vdW-DF2": [7.2, 8.3, 9.2], "r²SCAN+rVV10": [6.3, 7.6, 8.5], "optB88-vdW": [8.1, 9.1, 9.8], "RPBE": [9.0, 9.9, 10.5], "range": [2.7, 2.3, 2.0], "range_without_RPBE": [1.8, 1.5, 1.3]}}}, "in_rev-vdW-DF2": {"apart": {"CH3C(C)CH3*": "C to 3 W; C to 1 W", "O*": "O to 3 W", "CH3C(C)CH2*": "C to 3 W; C to 1 W; C to 2 W; H to 1 W", "OH*": "O to 3 W"}, "along_the_path": {"before": {"eV_against_the_top_on_the_structures_mesh": -1.25, "parting_C3–H4_Å": 1.1, "forming_H4–O11_Å": 2.62, "bonded": "C to 3 W; C to 1 W; O to 3 W"}, "top": {"eV_against_the_top_on_the_structures_mesh": 0.0, "parting_C3–H4_Å": 1.54, "forming_H4–O11_Å": 1.14, "bonded": "C to 4 W; O to 3 W"}, "after": {"eV_against_the_top_on_the_structures_mesh": -0.16, "parting_C3–H4_Å": 2.74, "forming_H4–O11_Å": 0.98, "bonded": "C to 4 W; O to 3 W"}}, "at_the_top": {"bonds_to_the_slab_Å": {"C1–W(s)": [2.1, 2.13, 2.44, 2.67], "O11–W(s)": [2.12, 2.15, 2.23]}, "own_bonds_Å": {"C1–C2": 1.45, "C2–C3": 1.4, "C2–C7": 1.5, "H4–O11": 1.14}, "bader_charge_e": -1.71, "bader_charges_e": {"C1": -0.97, "C2": 0.01, "C3": -0.19, "C7": 0.01, "O11": -1.18}, "work_function_eV": {"clean": 5.02, "with_it": 4.43}, "d_band_centre_of_the_bonded_atoms_when_clean_eV": 0.0, "largest_move_of_a_slab_atom_Å": 0.11, "wavenumbers_cm-1": "1002i 63 81 93 151 221 248 337 342 406 477 514 563 573 697 869 930 977 1003 1013 1148 1244 1266 1341 1366 1411 1422 1511 2926 2948 2981 3034 3085", "structure_Å": "C1 0.00 0.00 1.35; C2 -0.41 -0.15 2.73; C3 -1.39 0.69 3.27; H4 -2.58 0.33 2.36; H5 -1.66 0.57 4.33; H6 -1.49 1.70 2.86; C7 0.17 -1.27 3.54; H8 -0.31 -1.35 4.53; H9 0.10 -2.23 3.02; H10 1.24 -1.07 3.69; O11 -3.17 0.29 1.38; W(s) -1.66 1.23 0.04; W(s) -0.77 -1.45 0.00; W(s) 1.05 1.27 0.05; W(s) 1.93 -1.33 0.06; W(s) -4.48 1.28 0.04; W(s) -3.52 -1.37 0.05"}}, "run_times": ["a search for a fragment's poses with the learned potential PET-MAD (74 atoms): 682 s on 16 vCPUs (Intel Xeon).", "a search for a step's saddles with the learned potential PET-MAD (75 atoms): 1,574 s on 16 vCPUs (AMD EPYC).", "rev-vdW-DF2 search for a saddle and its ends in our DFT code, with the learned potential PET-MAD choosing the steps, 2 runs (75 atoms): 1,629 to 2,290 s each on 16 vCPUs (Intel Xeon).", "rev-vdW-DF2 relaxation of a slab in our DFT code (64 atoms): 78 s on 16 vCPUs (Intel Xeon).", "rev-vdW-DF2 single point on a slab in our DFT code, with a search for lower electronic states, 3 runs (64 to 75 atoms): 122 to 348 s each on 16 vCPUs (AMD EPYC, Intel Xeon).", "r²SCAN+rVV10 single point on a slab in our DFT code, with a search for lower electronic states, 2 runs (64 to 75 atoms): 151 to 267 s each on 16 vCPUs (AMD EPYC).", "optB88-vdW single point on a slab in our DFT code, with a search for lower electronic states, 2 runs (64 to 75 atoms): 45 to 125 s each on 16 vCPUs (AMD EPYC, Intel Xeon).", "RPBE single point on a slab in our DFT code, with a search for lower electronic states, 2 runs (64 to 75 atoms): 29 to 71 s each on 16 vCPUs (AMD EPYC).", "searches for saddles and their ends with a learned potential, and not DFT (75 atoms): 19 s on one shared H100.", "rev-vdW-DF2 force constants of an adsorbate by finite differences in our DFT code, 2 runs (75 atoms): 694 to 1,393 s each on 16 vCPUs (AMD EPYC)."]}